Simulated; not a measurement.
{"series": "Interstitial Zn at the dislocations of GaSb", "what_changes": "the dislocation", "about": "These values are gathered from the members' own records, and the series may have further members that aren't given here. A pair of members is compared in the methods that have both. The methods disagree on it if two put it in opposite orders, each by more than any stated margin, and it's otherwise too close to tell if one is within that margin. Signs are counted likewise. A percentage is null where the mean size is within the margin. Agreement between methods doesn't show that they're right.", "quantities": [{"quantity": "the binding energy at the best place found, with the Fermi level at mid-gap unless a note says otherwise, in eV (positive for attraction)", "methods_and_checks": ["Plane-wave PAW DFT, on periodic arrays of dislocations 1 to 4 nm apart. r²SCAN relaxed the structures, and the other methods are single points. This kind of calculation missed its small check against measurements. In Si, r²SCAN binds neutral O 44% and neutral B 90% more strongly than measured, and neutral Au 53% more weakly, though measurements average over sites. A weaker check of sites, mostly against images of nitride alloys, passed with 9 of 10: in eight cases in GaN, AlN and diamond (four from one experiment) r²SCAN puts the solute on the observed side of the core, as its size alone would, and in GaN it picks the dislocation that gathers more Al, but not the one that gathers more Mg. Binding energies in other hosts, and the charge levels, are unchecked."], "members": [{"member": "90° Shockley partial (Ga core; double period)", "note": "Its record lists doubts.", "r²SCAN": 0.72, "HSE06": 0.79, "dielectric-dependent r²SCAN hybrid": 0.74}, {"member": "90° Shockley partial (Sb core; double period)", "note": "Its charge is −2 at the core and 0 in the perfect crystal. In r²SCAN the clean cell would itself take up charge at that Fermi level, so the neutral line isn't the true reference there. Its record lists other doubts.", "r²SCAN": 1.29, "HSE06": 1.19, "dielectric-dependent r²SCAN hybrid": 1.39}, {"member": "30° Shockley partial (Ga core)", "note": "Its record lists doubts.", "r²SCAN": 0.76, "HSE06": 0.81, "dielectric-dependent r²SCAN hybrid": 0.78}, {"member": "30° Shockley partial (Sb core)", "note": "Its record lists doubts.", "r²SCAN": 1.11, "HSE06": 1.05, "dielectric-dependent r²SCAN hybrid": 1.16}], "agreement": {"margin": 0.03, "all methods": {"on_each_member's_sign": {"agree": 4, "disagree": 0}, "on_each_pair's_order": {"agree": 5, "disagree": 0, "too_close_to_tell": 1}}, "HSE06 against r²SCAN": {"on_each_member's_sign": {"agree": 4, "disagree": 0}, "on_each_pair's_order": {"agree": 5, "disagree": 0, "too_close_to_tell": 1}, "mean_difference": -0.01, "mean_absolute_difference_as_percent_of_the_mean_size": 7.2, "mean_absolute_difference_in_changes_between_members_as_percent_of_their_mean_size": 30.1}, "dielectric-dependent r²SCAN hybrid against r²SCAN": {"on_each_member's_sign": {"agree": 4, "disagree": 0}, "on_each_pair's_order": {"agree": 6, "disagree": 0}, "mean_difference": 0.0475, "mean_absolute_difference_as_percent_of_the_mean_size": 4.9, "mean_absolute_difference_in_changes_between_members_as_percent_of_their_mean_size": 13.1}}}]}